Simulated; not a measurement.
{"formula": "AuCl3", "space_group": "P2_1/c", "property": "relaxed structure and ground state", "method": {"name": "MS2", "program": "VASP 6.6.1", "in_general": "The crystal is relaxed with density functional theory in VASP, a plane-wave PAW code, using MS2, a meta-GGA functional, with spin. DFT starts from a learned potential's guess (PET-MAD or PET-OMat) where that lies near the starting structure, and from the starting structure too where the guess goes far. A few collinear magnetic orders are tried wherever a moment survives, and the relaxation keeps the starting symmetry unless such an order lowers it. All this is at 0 K, for perfectly ordered crystals, without zero-point energy, spin–orbit coupling, a Hubbard U or long-range dispersion forces. VASP gives the energies, forces and stresses, and our own optimiser moves the atoms and the cell, with the stress corrected for the finite cutoff. In our tests, runs on one structure settled in states up to 0.17 eV per atom apart, and volumes were up to 8% too small."}, "values": {"volume_Å3_per_atom": 29.6, "density_g_per_cm3": 4.25, "formation_energy_eV_per_atom": -0.291, "band_gap_eV": 1.75, "least_direct_gap_eV": 1.84, "magnetic_order": "none"}, "structure": {"cell": {"a": 6.86, "b": 11.35, "c": 6.675, "beta": 114.35}, "sites": [["Au", "4e", 0.0437, 0.0853, 0.2286], ["Cl", "4e", 0.1699, 0.6581, 0.1182], ["Cl", "4e", 0.2502, 0.0042, 0.0564], ["Cl", "4e", 0.334, 0.1667, 0.496]], "relaxed_in": "MS2", "starting_structure": "a measured one from the Crystallography Open Database", "before_relaxation": {"space_group": "P2_1/c", "cell": {"a": 6.57, "b": 11.04, "c": 6.44, "beta": 113.3}, "sites": [["Au", "4e", 0.0415, 0.0868, 0.2337], ["Cl", "4e", 0.18, 0.662, 0.105], ["Cl", "4e", 0.258, 0.003, 0.059], ["Cl", "4e", 0.335, 0.169, 0.509]]}}, "measured": ["Measured at an unlisted temperature: a = 6.570 Å, b = 11.040 Å, c = 6.440 Å and β = 113.30° (Clark et al., Acta Crystallographica, 1958; COD 2310075). The relaxed volume is 10.4% larger. In the measured cell, the relaxed fractional coordinates put every atom within 0.14 Å of its measured place."], "notes_on_the_results": {"notes": ["Relaxed AuCl₃: space group P2_1/c, 16 atoms in the primitive cell, 29.60 Å³ per atom, 4.25 g/cm³", "Neighbours: Au has 4 Cl at 2.25 to 2.36 Å [AuCl₄ square, angles 86 to 92°]. Cl1 has 1 Au at 2.26 Å. Cl2 has 2 Au at 2.35 and 2.36 Å (94° apart). Cl3 has 1 Au at 2.25 Å. The shortest Au–Au distance is 3.45 Å.", "The strongest bonds, judged by their lengths, form separate Au₂Cl₆ groups, and the shortest contact between those is Au–Cl at 3.63 Å.", "DFT ends in this structure both from the starting structure and from a learned potential's guess.", "Formation energy: −0.291 eV per atom, from fcc Au (space group Fm-3m) and Cl₂ molecules.", "Magnetism: no moments survive from a start with parallel spins.", "Band gap (MS2): 1.75 eV, indirect, from the zone-boundary point k = (0.5, 0, 0) to a point near k = (0.41, 0, −0.49). The least direct gap is 1.84 eV, at the zone-boundary point k = (0.5, 0, 0). Here k is in the reciprocal axes of the conventional cell."]}, "run_times": {"this_calculation": ["VASP, MS2 single point, 2 runs (16 atoms, 12 k-points, spin-polarised, light settings): 5.8 to 8.6 min each on 4 vCPUs (Intel Xeon).", "The learned potential PET-OMat, finite-difference Hessian to precondition DFT's relaxation, 3 runs (16 atoms): 11 to 14 s each on 4 vCPUs (AMD EPYC), summing to 37 s.", "VASP, MS2 relaxation, 3 runs (16 atoms): from 11 min (12 k-points, 10 steps) to 16 min (48 k-points, 3 steps) on 16 vCPUs (Intel Xeon), summing to 41 min.", "VASP, MS2 single point with band energies (16 atoms, 18 k-points, bands at 107 k-points): 14 min on 16 vCPUs (AMD EPYC).", "Together these used 16 vCPU-hours."]}}